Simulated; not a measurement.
{"series": "A molecule breaks one of a surface atom's bonds (the etchant: HCl; the proton's relay: none; the surface: Si(100)-(2×1), with one H on each dimer atom; the site: 1; the atom's end groups: H; the atom's bonds to the solid: 3; the reacting element: Ge; the kind of bond: one to the solid)", "what_changes": "the bond", "about": "These values are gathered from the members' own records, and the series may have further members that aren't given here. A pair of members is compared in the methods that have both. The methods disagree on it if two put it in opposite orders, each by more than any stated margin, and it's otherwise too close to tell if one is within that margin. Signs are counted likewise. A percentage is null where the mean size is within the margin. Agreement between methods doesn't show that they're right.", "quantities": [{"quantity": "the reaction energy, in eV", "methods_and_checks": ["Plane-wave PAW DFT on slabs in the DFT code, with no zero-point terms. A learned potential proposed the structures, r²SCAN+rVV10 converged them, and any other method is a single point on those. Where 17 saddles from the same search were set against experiments, mostly for small molecules on silicon and metals, r²SCAN+rVV10's energy from the gas was off by 0.38 eV on average (70% of their mean size), and too low in 16. Against seven measured activation energies of eliminations from silanes, halodisilanes and germanes in the gas, r²SCAN+rVV10 with zero-point terms was off by 0.18 eV on average (8%), and missed our mark on the changes between like reactions (0.28 eV off, or about 100% of their mean size). On those molecules ωB97M-V (7%) and CCSD(T) (5%) met our marks. The highest step of one atom's removal didn't predict the measured activation energies of eight whole etches of Si and SiO₂, and missed our mark. Three of those, all by halogens or their atoms, had a stage for which no path to a stable product was found, and the other five were off by 0.8 eV on average (about 80%). RPBE has no dispersion term, so can put a state that dispersion binds, as it does a large adsorbed molecule, far too high. The methods' agreement is therefore also counted without it."], "members": [{"member": "to *Si (a back bond)", "note": "Its own record lists a doubt. It's to the lowest product found. The first search's product gives +0.12 eV in r²SCAN+rVV10. ", "r²SCAN+rVV10": 0.03, "HSE06-D3(BJ)": 0.06, "rev-vdW-DF2": 0.02, "RPBE": 0.44, "ωB97M-V": 0.0}, {"member": "to *SiH (a dimer bond)", "note": "Its own record lists a doubt.", "r²SCAN+rVV10": -0.6, "HSE06-D3(BJ)": -0.6, "rev-vdW-DF2": -0.58, "RPBE": -0.14, "ωB97M-V": -0.64}], "agreement": {"margin": 0.03, "all methods but RPBE": {"on_each_member's_sign": {"agree": 1, "disagree": 0, "too_close_to_tell": 1}, "on_each_pair's_order": {"agree": 1, "disagree": 0}}, "all methods": {"on_each_member's_sign": {"agree": 1, "disagree": 0, "too_close_to_tell": 1}, "on_each_pair's_order": {"agree": 1, "disagree": 0}}, "HSE06-D3(BJ) against r²SCAN+rVV10": {"on_each_member's_sign": {"agree": 1, "disagree": 0, "too_close_to_tell": 1}, "on_each_pair's_order": {"agree": 1, "disagree": 0}, "mean_difference": 0.015, "mean_absolute_difference_as_percent_of_the_mean_size": 4.8, "mean_absolute_difference_in_changes_between_members_as_percent_of_their_mean_size": 4.8}, "rev-vdW-DF2 against r²SCAN+rVV10": {"on_each_member's_sign": {"agree": 1, "disagree": 0, "too_close_to_tell": 1}, "on_each_pair's_order": {"agree": 1, "disagree": 0}, "mean_difference": 0.005, "mean_absolute_difference_as_percent_of_the_mean_size": 4.8, "mean_absolute_difference_in_changes_between_members_as_percent_of_their_mean_size": 4.8}, "ωB97M-V against r²SCAN+rVV10": {"on_each_member's_sign": {"agree": 1, "disagree": 0, "too_close_to_tell": 1}, "on_each_pair's_order": {"agree": 1, "disagree": 0}, "mean_difference": -0.035, "mean_absolute_difference_as_percent_of_the_mean_size": 11.1, "mean_absolute_difference_in_changes_between_members_as_percent_of_their_mean_size": 1.6}, "RPBE against r²SCAN+rVV10": {"on_each_member's_sign": {"agree": 1, "disagree": 0, "too_close_to_tell": 1}, "on_each_pair's_order": {"agree": 1, "disagree": 0}, "mean_difference": 0.435, "mean_absolute_difference_as_percent_of_the_mean_size": 138.1, "mean_absolute_difference_in_changes_between_members_as_percent_of_their_mean_size": 7.9}}}]}